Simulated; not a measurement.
{"formula": "C24H22Cl2CoN6O2", "space_group": "P-1", "property": "refractive index and optical absorption", "method": {"name": "r²SCAN+rVV10 by independent particles, moved to HSE06's gap, without excitons, local fields, phonons or spin–orbit coupling", "program": "dft", "known_error": "We have no test on magnets, and in our tests on 54 other crystals with direct gaps over 1.2 eV, it missed the refractive index measured below the gap by 3% on average."}, "notes": ["The onsets share the error of HSE06's gap. In our tests on 44 magnetic insulators of 3d metals, HSE06 missed the measured gap, mostly an edge of absorption, by 0.7 eV on average, and was usually too wide.", "Coordinates of k are in the reciprocal axes of the conventional cell.", "The remaining notes are on the crystal's structure and ground state.", "Without a U, the gap in r²SCAN+rVV10 of a compound with moments on an open d shell can be several times too narrow.", "r²SCAN+rVV10 can choose the wrong magnetic order, or give one to a crystal that really has none."], "caution": "Some of these results are doubtful; see the notes after them.", "structure": {"cell": {"a": 7.754, "b": 8.623, "c": 8.824, "alpha": 85.66, "beta": 80.07, "gamma": 82.42}, "sites": [["Co", "1a", 0, 0, 0], ["C", "2i", 0.0994, 0.1198, 0.6542], ["C", "2i", 0.1308, 0.6747, 0.8582], ["C", "2i", 0.1983, 0.1873, 0.5261], ["C", "2i", 0.2036, 0.6919, 0.0963], ["C", "2i", 0.2007, 0.5181, 0.8539], ["C", "2i", 0.2732, 0.535, 0.1043], ["C", "2i", 0.2724, 0.446, 0.9789], ["C", "2i", 0.3369, 0.0746, 0.7805], ["C", "2i", 0.3474, 0.4807, 0.2478], ["C", "2i", 0.3751, 0.1992, 0.5265], ["C", "2i", 0.4449, 0.1385, 0.657], ["C", "2i", 0.4939, 0.2707, 0.3944], ["O", "2i", 0.3518, 0.5747, 0.345], ["N", "2i", 0.1318, 0.7616, 0.9779], ["N", "2i", 0.1643, 0.0667, 0.7825], ["N", "2i", 0.4127, 0.3283, 0.2624], ["H", "2i", 0.0373, 0.8946, 0.3455], ["H", "2i", 0.0708, 0.7347, 0.7643], ["H", "2i", 0.1375, 0.2273, 0.4263], ["H", "2i", 0.1999, 0.4538, 0.7531], ["H", "2i", 0.2091, 0.7638, 0.1897], ["H", "2i", 0.326, 0.3234, 0.9768], ["H", "2i", 0.3887, 0.0284, 0.8834], ["H", "2i", 0.3803, 0.2491, 0.1957], ["H", "2i", 0.3941, 0.8168, 0.6425], ["H", "2i", 0.4175, 0.859, 0.3361], ["H", "2i", 0.4539, 0.6323, 0.5633], ["Cl", "2i", 0.2183, 0.0618, 0.1462]], "relaxed_in": "r²SCAN+rVV10", "starting_structure": "a measured one from the Crystallography Open Database"}, "values": {"refractive_index_at_long_wavelengths": 1.71, "electronic_permittivity": 2.92, "refractive_index_at_589_nm": 1.74, "refractive_index_at_589_nm_by_polarisation": {"at 29° from a": 1.66, "at 22° from b": 1.71, "at 32° from c": 1.84}, "birefringence_at_long_wavelengths": 0.169, "birefringence_at_589_nm": 0.181, "abbe_number": 36, "onset_of_direct_absorption_at_1_per_μm_eV": 4.38, "onset_above_band_gap_eV": 0.6, "onset_of_direct_absorption_at_10_per_μm_eV": 6.06, "direct_absorption_at_589_nm_per_μm": 0, "efficiency_of_an_ideal_solar_cell_0.5_μm_thick_by_direct_absorption_percent": 0.0}, "ground_state": {"method": "r²SCAN+rVV10", "program": "dft", "energy_above_hull_meV_per_atom": 202, "magnetic_order": "ferromagnetic", "kind_of_order_is_decided_in_this_method": false}, "notes_on_the_results": {"notes": ["Every transition is moved up by 2.16 eV, which makes the least direct gap 3.82 eV, as in HSE06. The band gap in HSE06 is 3.77 eV, and without phonons nothing is absorbed between the two.", "The transition across r²SCAN+rVV10's least direct gap, at the zone-boundary point k = (0, 0.5, 0.5), is forbidden or nearly so: its Kane energy 2|p|²/m is under 0.01 eV. The first transition at that point whose mean Kane energy is 1 eV or more lies 2.83 eV higher.", "Direct absorption that is under 1 per μm, but can still matter in a thick piece, begins at the least direct gap of 3.82 eV.", "Some polarisation reaches 1 per μm at 4.35 eV, and at 5.29 eV all of them do, a spread of 0.94 eV. The first polarisation lies at 27° from b and the last at 41° from b, 62° apart. In between, the strongest absorption falls back to 0.12 per μm, at 4.61 eV.", "Up to 11 eV, the mean ε₂, smoothed, has peaks of 0.35 at 5.1 eV and 4.4 at 7.5 eV.", "The shift exceeds the gap that it corrects, so the strength of the absorption near the edge is uncertain. Where that absorption is strong, the index is uncertain too, even at long wavelengths. In a magnet one shift for all transitions is crude, and those within an ion's own shell, which colour many such crystals, are missing. Local fields would lower the index and the absorption most for light polarised perpendicular to its chains.", "The remaining notes are on the crystal's structure and ground state.", "Its volume ends 6% smaller than in the measured structure from which it began. The calculation leaves out thermal and zero-point expansion.", "The magnetic order is undecided, since the lowest states are too close to rank with confidence. The spins lie 7.8 Å or more apart and hardly couple, so they would be paramagnetic at all but the lowest temperatures."]}, "run_times": {"this_property": ["HSE06 single point with band energies (57 atoms, 18 k-points, bands at 6 k-points, spin-polarised): 1.8 min on 32 vCPUs (AMD EPYC).", "r²SCAN+rVV10 single point with independent-particle optics (57 atoms, 90 k-points, 144 empty bands, spin-polarised): 24 min on 32 vCPUs (AMD EPYC).", "r²SCAN+rVV10 single point with independent-particle optics (57 atoms, 90 k-points, 1 k-point for the optics, 79 empty bands, spin-polarised): 4.8 min on 16 vCPUs (AMD EPYC).", "Together these used 15 vCPU-hours."]}}